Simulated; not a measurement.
{"formula": "Na2Ti(BO3)2", "space_group": "C2/m", "property": "band gap", "method": {"name": "HSE06, without phonons or spin–orbit coupling, but for the values that name the coupling", "program": "dft"}, "values": {"band_gap_eV": 4.11, "gap_type": "direct", "valence_top_at": "Γ", "conduction_bottom_at": "Γ", "least_direct_gap_eV": 4.11, "band_gap_with_spin_orbit_eV": 4.11}, "structure": {"cell": {"a": 8.514, "b": 5.078, "c": 5.912, "beta": 118.1}, "sites": [["Na", "4i", 0.1982, 0, 0.6461], ["Ti", "2a", 0, 0, 0], ["B", "4i", 0.4315, 0, 0.2154], ["O", "4i", 0.2539, 0, 0.1382], ["O", "8j", 0.0245, 0.2674, 0.2559]], "relaxed_in": "r²SCAN", "starting_structure": "a calculated one from the Alexandria database"}, "ground_state": {"method": "r²SCAN", "program": "dft", "energy_above_hull_meV_per_atom": 8, "band_gap_eV": 2.78, "magnetic_order": "none"}, "notes_on_the_results": {"notes": ["Spin–orbit coupling doesn't change the gap in r²SCAN on this structure, and so is taken not to change HSE06's."], "on_the_method": {"known_error": "In our tests on 35 oxides of early transition metals to which it gave over 4 eV, HSE06's gap was always wider than the measured one, mostly an edge of absorption, by 1.0 eV on average."}}, "run_times": {"this_property": ["HSE06 single point with band energies (11 atoms, 84 k-points, bands at 5 k-points): 11 s on 16 vCPUs (Intel Xeon).", "r²SCAN+SOC single point with band energies (11 atoms, 84 k-points, with a search for the band edges over many further k-points): 6 s on 16 vCPUs (Intel Xeon).", "Together these used 4.5 vCPU-minutes.", "Of these, the runs added for a study of the band edges with spin–orbit coupling (methods run: r²SCAN+SOC) used 96 vCPU-seconds.", "A calculation may also rest on runs that weren't added for it."]}}